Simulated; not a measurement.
{"formula": "Ca5Cu2Au", "space_group": "I4/mcm", "property": "plasma frequency and Fermi velocity", "method": {"name": "r²SCAN", "program": "The DFT code and BoltzTraP2 26.3.1", "known_error": "In our tests on 28 metals, its plasma frequencies missed the measured ones by 13% in the median and were mostly too high, most of all in the magnets Fe and FeSn, at 1.7 and 2.6 times the measured."}, "notes": ["BoltzTraP2 interpolated the bands from 851 irreducible k-points. The sums over the Fermi surface are at 300 K, without spin–orbit coupling. The plasma frequency is Drude's, unscreened. All electrons are taken to have one mean free path λ, which isn't calculated. Correlations that make electrons heavier are left out."], "structure": {"cell": {"a": 7.63, "c": 14.758}, "sites": [["Ca", "4c", 0, 0, 0], ["Ca", "16l", 0.174, 0.674, 0.1437], ["Cu", "8h", 0.3891, 0.8891, 0], ["Au", "4a", 0, 0, 0.25]], "relaxed_in": "r²SCAN", "starting_structure": "a calculated one from the Alexandria database"}, "values": {"plasma_frequency_eV": 3.1, "rms_fermi_velocity_1e5_m_per_s": 4.29, "resistivity_times_mean_free_path_1e-16_ohm_m2": 23.2, "lowest_plasma_frequency_eV": 2.96, "highest_plasma_frequency_eV": 3.17, "resistivity_times_mean_free_path_along_best_axis_1e-16_ohm_m2": 22.3, "resistivity_times_mean_free_path_along_worst_axis_1e-16_ohm_m2": 25.1}, "ground_state": {"method": "r²SCAN", "program": "dft", "energy_above_hull_meV_per_atom": 11, "magnetic_order": "none"}, "notes_on_the_results": {"notes": ["The plasma frequency is 3.17 eV in the ab plane and 2.96 along c, with a root mean square of 3.10. On their own k-mesh, these sums have 0.54 states per eV and atom at the Fermi level.", "The resistivity times λ is 22.3 × 10⁻¹⁶ Ω m² in the ab plane and 25.1 along c, with a harmonic mean of 23.2."]}, "run_times": {"this_property": ["r²SCAN single point with band energies, 9 runs (16 atoms, 5×5×5 k-mesh): from 11 s (bands at 27 k-points) to 86 s (bands at 851 k-points) on 16 vCPUs (AMD EPYC), summing to 5.2 min.", "BoltzTraP2, band interpolation and Boltzmann transport, 5 runs (16 atoms, 9 bands): from 2 s (27 irreducible k-points) to 8 s (851 irreducible k-points) on 4 vCPUs (Intel Xeon), summing to 21 s.", "Together these used 85 vCPU-minutes."]}}